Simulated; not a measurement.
{"formula": "CdMn2Br6", "space_group": "C2/m", "property": "relaxed structure and formation energy", "method": {"name": "r²SCAN+U+rVV10 (U = 1.7 eV on Mn)", "program": "dft", "known_error": "On oxides and halides with a U in our tests, it missed measured formation enthalpies by 0.03 eV per atom and volumes by 2% on average. Its competing phases and elements may have used any of our builds. Put on one zero, their energies agreed within 0.13 meV per atom in nine of ten, but about one magnetic run in fifty ended in another state."}, "notes": ["A learned potential took the relaxation's first steps, and DFT finished it. No distortion of lower symmetry was looked for, except any that an order of spins or orbitals brings, so the crystal may be unstable against one.", "The hull is built from a list of measured and predicted phases of these elements, in the same method. Most of those were relaxed by a learned potential and then loosely by DFT, which in a few left the potential's cell as it was.", "The energies of the metals with a U, and of O₂, F₂ and Cl₂, each have a shift that is fitted to measured formation enthalpies.", "A label such as Br1 counts that element's sites, in the structure's order.", "The formation energy is relative to hcp Cd, Mn's fitted energy and solid Br₂.", "Our list of phases has no other structure of this formula, so none was compared.", "Its gap is called direct or indirect in the zone of the magnetic cell, which is twice as large as the crystal's primitive cell and folds its bands.", "In our tests on five chlorides and bromides, the gap in r²SCAN with a U was up to 1.5 eV too narrow.", "r²SCAN+U+rVV10 can choose the wrong magnetic order, or give one to a crystal that really has none."], "values": {"formation_energy_eV_per_atom": -1.187, "energy_above_hull_meV_per_atom": 2, "band_gap_eV": 3.39, "gap_is_direct": true, "least_direct_gap_eV": 3.39, "density_g_per_cm3": 4.69, "volume_Å3_per_atom": 27.61, "magnetic_order": "antiferromagnetic", "kind_of_order_is_decided_in_this_method": true, "net_moment_μB_per_formula_unit": 0.0, "dimensions_of_bonding": 2, "is_polar": false, "nearest_neighbours_Å": {"Mn–Br": 2.7, "Cd–Br": 2.77}, "neighbours": {"Cd": "6 Br (4 at 2.77 and 2 at 2.78 Å) [CdBr₆ octahedron]", "Mn": "6 Br (4 at 2.70 and 2 at 2.71 Å) [MnBr₆ octahedron]", "Br1": "2 Mn at 2.70 Å and 1 Cd at 2.78 Å", "Br2": "3 Mn (1 at 2.70 and 2 at 2.71 Å)", "Br3": "1 Mn at 2.70 Å and 2 Cd at 2.77 Å"}, "shortest_distances_of_other_pairs_Å": {"Mn–Mn": 3.88, "Cd–Cd": 3.9, "Cd–Mn": 3.92}, "lowest_mixture_of_other_formulas": [{"formula": "MnBr2", "space_group": "P-3m1", "share_of_atoms": 0.667, "formation_energy_eV_per_atom": -1.259, "structure_is_from": "the Materials Project"}, {"formula": "CdBr2", "space_group": "P6_3mc", "share_of_atoms": 0.333, "formation_energy_eV_per_atom": -1.048, "structure_is_from": "the Materials Project"}], "energy_above_that_mixture_meV_per_atom": 2}, "structure": {"cell": {"a": 16.861, "b": 3.9, "c": 7.738, "beta": 102.36}, "sites": [["Cd", "2a", 0, 0, 0], ["Mn", "4i", 0.3324, 0, 0.6653], ["Br", "4i", 0.1686, 0, 0.093], ["Br", "4i", 0.1687, 0, 0.5777], ["Br", "4i", 0.4966, 0, 0.745]], "relaxed_in": "r²SCAN+U+rVV10 (U = 1.7 eV on Mn)", "before_relaxation": {"source": "a calculated one from the Alexandria database", "space_group": "C2/m", "cell": {"a": 17.942, "b": 3.932, "c": 8.265, "beta": 106.8}, "sites": [["Cd", "2a", 0, 0, 0], ["Mn", "4i", 0.3314, 0, 0.665], ["Br", "4i", 0.1652, 0, 0.1078], ["Br", "4i", 0.1737, 0, 0.5641], ["Br", "4i", 0.4899, 0, 0.754]]}}, "notes_on_the_results": {"notes": ["Through its 6 Br, Cd shares edges with 2 Cd and 4 Mn. Through its 6 Br, Mn shares edges with 2 Cd and 4 Mn.", "The strongest bonds, judged by their lengths, form layers, and the shortest contact between those is Br–Br at 3.82 Å.", "Occupations of the d shells' natural orbitals, out of 1 for each spin, with U = 1.7 eV on Mn: Mn, majority 1.00 × 5 and minority 0.10 × 2, 0.02 × 3."]}, "run_times": {"relaxation_and_ground_state": ["The learned potential PET-OMat, first guess at the structure, which DFT may not use (9 atoms): 13 s on 4 vCPUs (AMD EPYC).", "r²SCAN+U+rVV10 single point, 12 runs (spin-polarised): from 6 s (9 atoms, 24 k-points, light settings) to 23 s (18 atoms, 12 k-points, light settings) on 4 vCPUs (Intel Xeon), summing to 2.3 min.", "r²SCAN+U+rVV10 single point, 12 runs (spin-polarised, light settings): from 3 s (18 atoms, 18 k-points) to 53 s (36 atoms, 32 k-points) on 16 vCPUs, summing to 2.6 min.", "r²SCAN+U+rVV10 relaxation, 4 runs (spin-polarised): from 7 s (9 atoms, 36 k-points, 2 steps) to 20 s (18 atoms, 80 k-points, 2 steps) on 16 vCPUs (Intel Xeon), summing to 59 s.", "r²SCAN+U+rVV10 single point with band energies, 2 runs (18 atoms, 80 k-points, spin-polarised): 10 s (bands at 22 k-points) and 36 s (bands at 62 k-points) on 16 vCPUs.", "Together these used 81 vCPU-minutes."]}}